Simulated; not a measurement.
{"formula": "HfAl2", "space_group": "I4_1/amd", "property": "relaxed structure and formation energy", "method": {"name": "r²SCAN", "program": "dft", "known_error": "On alloys and other crystals with few anions or none in our tests, it missed measured formation enthalpies by 0.05 eV per atom and volumes by 1.5% on average. Its competing phases and elements may have used any of our builds. Put on one zero, their energies agreed within 0.13 meV per atom in nine of ten, but about one magnetic run in fifty ended in another state."}, "notes": ["A learned potential took the relaxation's first steps, and DFT finished it. No distortion of lower symmetry was looked for, except any that an order of spins or orbitals brings, so the crystal may be unstable against one.", "The values with spin–orbit coupling rest on a further run, with no atom moved. All the others leave it out.", "The hull is built from a list of measured and predicted phases of these elements, in the same method. Most of those were relaxed by a learned potential and then loosely by DFT, which in a few left the potential's cell as it was.", "In our tests the cohesive energies of 22 transition metals missed by 0.4 eV per atom on average, and a compound carries its elements' errors in proportion.", "The states at the Fermi level are averaged over about 0.1 eV.", "A label such as Al1 counts that element's sites, in the structure's order.", "The formation energy is relative to hcp Hf and fcc Al."], "structure": {"origin_choice": 2, "cell": {"a": 4.081, "c": 25.138}, "sites": [["Hf", "8e", 0, 0.25, 0.2978], ["Al", "8e", 0, 0.25, 0.1247], ["Al", "8e", 0, 0.25, 0.789]], "relaxed_in": "r²SCAN", "before_relaxation": {"source": "a calculated one from the Alexandria database", "space_group": "I4_1/amd", "origin_choice": 2, "cell": {"a": 4.104, "c": 25.268}, "sites": [["Hf", "8e", 0, 0.25, 0.2975], ["Al", "8e", 0, 0.25, 0.1248], ["Al", "8e", 0, 0.25, 0.7889]]}}, "values": {"formation_energy_eV_per_atom": -0.475, "energy_above_hull_meV_per_atom": 37, "cohesive_energy_eV_per_atom": 4.99, "band_gap_eV": 0.0, "states_at_fermi_level_per_eV_per_atom": 0.24, "unenhanced_sommerfeld_coefficient_mJ_per_K2_per_mol_of_atoms": 0.57, "density_g_per_cm3": 7.38, "volume_Å3_per_atom": 17.44, "magnetic_order": "none", "formation_energy_with_spin_orbit_eV_per_atom": -0.475, "band_gap_with_spin_orbit_eV": 0.0, "states_at_fermi_level_with_spin_orbit_per_eV_per_atom": 0.25, "dimensions_of_bonding": 3, "is_polar": false, "nearest_neighbours_Å": {"Hf–Al": 2.81, "Al–Al": 2.83}, "neighbours": {"Hf": "10 Al at 2.81 to 2.99 Å and 2 Hf at 3.15 Å [cuboctahedron]", "Al1": "4 Hf (2 at 2.81 and 2 at 2.82 Å) and 8 Al (4 at 2.89, 2 at 2.97 and 2 at 2.98 Å) [cuboctahedron]", "Al2": "6 Al (2 at 2.83, 2 at 2.97 and 2 at 2.98 Å) and 6 Hf (4 at 2.89 and 2 at 2.99 Å) [cuboctahedron]"}, "lowest_mixture_of_other_formulas": [{"formula": "Hf2Al3", "space_group": "Fdd2", "share_of_atoms": 0.556, "formation_energy_eV_per_atom": -0.48, "structure_is_from": "the Materials Project"}, {"formula": "HfAl3", "space_group": "I4/mmm", "share_of_atoms": 0.444, "formation_energy_eV_per_atom": -0.439, "structure_is_from": "the Materials Project"}], "energy_above_that_mixture_meV_per_atom": -13}, "measured": ["Measured on HfAl2 (P63/mmc): density 7.532 g/cm³ (X-ray)."], "notes_on_the_results": {"notes": ["The crystal lies 37 meV per atom above another structure of this formula, one from the Materials Project in space group P6_3/mmc. That structure has a formation energy of −0.512 eV per atom and 17.1 Å³ per atom, and is listed with 12 atoms in its primitive cell. On its own mesh of k-points, that structure's gap is zero in r²SCAN. The Materials Project or the COD lists a sample in that space group.", "The relaxed crystal is itself among the listed phases, one built by analogy with a form of HfGa₂.", "No lower state came from starting with parallel spins.", "Its electrons could fill whole bands, but these overlap the next by at least 1.75 eV."]}, "run_times": {"relaxation_and_ground_state": ["The learned potential PET-MAD, first guess at the structure, which DFT may not use (12 atoms): 12 s on 4 vCPUs (AMD EPYC).", "r²SCAN single point, 5 runs (12 atoms): from 11 s (144 k-points, light settings) to 22 s (576 k-points) on 4 vCPUs (Intel Xeon), summing to 80 s.", "r²SCAN relaxation (12 atoms, 243 k-points, 5 steps): 10 s on 16 vCPUs (Intel Xeon).", "r²SCAN single point with band energies (12 atoms, 200 k-points, bands at 106 k-points): 16 s on 16 vCPUs (Intel Xeon).", "r²SCAN single point with density of states (12 atoms, 147 k-points, 1,176-point k-mesh for the density of states): 9 s on 16 vCPUs (Intel Xeon).", "r²SCAN+SOC single point with density of states (12 atoms, 147 k-points, 1,176-point k-mesh for the density of states): 24 s on 16 vCPUs (Intel Xeon).", "Together these used 22 vCPU-minutes."]}}